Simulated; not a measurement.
{"film": "NiSi", "face": "NiSi(111)", "precursor": "Ni(Me-amd)2", "co_reactants": ["SiH3CH3"], "abbreviations": {"HMe-amd": "N,N'-dimethylacetamidine, C4H10N2", "Me-amd": "N,N'-dimethylacetamidinate, C4H9N2"}, "about": "A calculated cycle of thermal atomic layer deposition (ALD), in growth on one face of the film itself, so it says nothing of nucleation on another material. Its values are calculated, and use a measurement only where they say so. The precursor and the process may never have been tried, and volatility wasn't calculated. * marks an adsorbed species, (g) a gas and (s) a solid. Formulas show which atoms are joined, and no multiple bonds.", "caveat": "In rev-vdW-DF2's tests of this slab with Cl, CO and an adatom, a finer k-mesh than the energies' moved an energy of adsorption by up to 0.01 eV (0.8%), a wider cell (where the site was the same) by 0.009 eV (0.7%), and more held layers by 0.03 eV (2.3%), where the percentages are of those energies' mean size.", "series": ["Thermal ALD on NiSi(111) with SiH3CH3, in which the metal's precursor changes", "Thermal ALD on NiSi(111) from Ni(Me-amd)2, in which the co-reactant changes", "Thermal ALD from Ni(Me-amd)2 and SiH3CH3, in which the film or its face changes"], "conditions": "Ni(Me-amd)2 at 10 Pa for 2 s, then SiH3CH3 at 100 Pa for 10 s, each followed by 5 s in vacuum.", "method": {"slab": "The slab was cut from the crystal at rev-vdW-DF2's lattice (a = 5.156, b = 3.364, c = 5.600 Å), and is 8.2 Å thick, with its lowest 57% of atoms held and Ni and Si outermost. In rev-vdW-DF2 it had the lowest surface energy, by only 1 to 3%, of 39 endings of 9 low-index faces that aren't polar, each in its smallest cell, at chemical potentials midway between those of the film's equilibria with its two neighbouring solids.", "dft": "Plane-wave PAW DFT in our DFT code. Each adsorbed fragment and each step was calculated alone on a slab about 11 to 14 Å wide. Learned potentials proposed poses and paths, and rev-vdW-DF2 gave the structures and the adsorbates' harmonic vibrations. r²SCAN+rVV10, optB88-vdW and RPBE are single points on those. optB88-vdW is close kin to rev-vdW-DF2, so their agreement shows little. RPBE has no dispersion, and can leave a molecule unbound on those structures, which acts as a false barrier to its landing, so its kinetics means little for bulky precursors.", "network": "The steps were listed by rule: the loss of each ligand, the scissions of small fragments, chosen transfers of H and of ligands, and the ways to volatile products. A step outside that list may be faster. A metal complex or silane that any of our cycles doses is taken only in the pose in which it lands, even where a step makes it on the face. Some have a form that is lower by 0.2 to about 2 eV, so such a step can be far too slow. A larger ligand breaks down only by the one or two routes that a rough search with the learned potential PET-MAD found easiest, and takes H in one order. That choice matters: for one Ru precursor, adding other cycles' carbon fragments cut the growth 7 to 600 times, and the precursor's own deposition thousands of times.", "rates": "Harmonic transition-state theory, on the adsorbates' own modes less a saddle's lowest, with those under 50 cm⁻¹ raised to that, and ideal gases with their full entropy. There's no tunnelling, and equivalent paths count once. Diffusion and a molecule's landing in its adsorbed state are assumed to have no barrier. An atom joins or leaves a solid, with no barrier, as a bare adatom. On a flat face a lone one usually lies well above the solid, so the last ligand may leave more easily at a real step or island. A metal atom can also do so with one of the face's O, as at a kink, and in a further run with one halogen. Either can give etching, which may or may not be real. Where DFT's layers of a compound film's own elements, or of Al or Zn, gather into islands, atoms also pass straight between those and the solids, which can speed etching as well as growth, though a step's values are a lone adatom's. Other atoms first have to leave theirs.", "simulation": "Our own mean-field rate equations, with 15 sites a nm² and nothing fitted to measurements, ran from the clean face for up to 100 cycles. Residues can go on building up for thousands, so even a growth that isn't marked as still changing may later fall, or stop. By-products never return, one with a metal, Si or B but no C or H leaves no faster than its vapour pressure in that functional allows (where it isn't also a reactant, and the calculated solids and 100 Pa of O2 can make it up; RPBE's is often many powers of ten above the others', and can give false etching), and the face keeps its structure. In a cycle, residues stay on top and block the face, and a solid that their chemical potentials favour is only noted. The precursor was also run by itself, on the steps that all its cycles on this face share, and once more with its metal's carbides, nitrides, oxides and phosphides free to grow and one atomic layer of the film within reach. Any carbon of its own can also become graphite, with no barrier, in a third such run, and in no other. In those three its own O, and its N except on a nitride, are crowded as its other fragments are. No other solid has a surface of its own, so the model can miss the growth of an oxide that ends a real window. The cycles ended sooner only where they repeated exactly, or were very slow to integrate. Any others are marked as still changing if their deposit varied by over 5% plus 0.005 atoms a nm² in the last 30, unless they swing. A swing's mean can depend on the time steps. The metal and each calculated compound of the film's two elements can grow, with no barrier to nucleation or to mixing, though a bare metal atom reaches a compound only through its pure solid, and one atomic layer of the earlier film can react in each cycle, or in the whole of a reactant's run by itself. Many windows rest on that depth. Si or B that nothing takes up stays adsorbed, so its dose limits itself by assumption. Bare foreign adatoms that are under 1e-20 a site name no solid, unless the face also holds islands of them, or bare carbon chains.", "crowding": "A fragment's binding weakens as in DFT's layers of it, or of one with the same two or more atoms other than H, and steeply beyond the densest, which a small cell can make too sharp for a large ligand. Any other, and NH3, is raised by the layer's spreading pressure times its van der Waals footprint, and if it's volatile by at most its binding. Any attraction in DFT's layers is left out, unless single atoms gather into islands. A gas with a calculated vapour pressure counts as volatile above 1e-4 Pa, a sharp switch that can itself start or stop the growth. Only this cycle's own layers lend their curves, so another cycle on this face may crowd the same fragment differently. A molecule that may lie on top of the layer takes almost no room, so one that evaporates slowly can pile up past a layer. A metal complex's saddle is raised as its reactants are, and any other by the mean of its two sides. There are no hydrogen bonds between unlike species, so NH3 and H2O are hindered too much. In 5678 of our rev-vdW-DF2 calculations of a fragment or a saddle in a layer of another, made after this rule was chosen, the mean rise was 0.52 eV, and 0.80 eV by this rule, whose mean error was 0.50 eV (77% of the rises' mean size). 40% of those layers were of O, CO, Cl or F, and 75% on pure metals. A full layer can jam, since a step's products need their whole size in it, which can give a false lack of growth. Growth can be very sensitive to those sizes: making one residue 7% smaller cut one cycle's a hundredfold, and giving fragments that differ only in H their own sizes, in place of one, moved some onsets by over 200 K, in several functionals alike. The model also assumes that H crowds only H, that bare metal atoms crowd only each other, that a co-reactant's own O, N, halogen, Si, B, Al or Zn species crowd only each other (but for O beside a halide or oxide precursor), and that all the rest crowd each other. In DFT's layers those groups do crowd each other. The assumption stands in for a real layer's defects and for reactions on top of it, so the groups' amounts can add up to more than a real face holds. One further run has a single group. Where a layer was calculated in two cells, and its lone fragment binds more strongly in the wider one than in the narrower, that gain counts as part of the crowding here, also for the fragments that take its curve, and so isn't in the printed steps."}, "checks_against_measurements": ["This model missed our pass mark against published processes (70% of each outcome right, and temperatures within 50 K, better than guessing their median and 75% in order). So did an earlier version, whose cases guided its changes. It ran at its own doses, on flat faces, and is fitted to no case, but wasn't built blind to any. Growth counted, self-limited or not, at any temperature that the paper tried, unless one foreign solid stayed favoured. The figures are rev-vdW-DF2's. Its new cases are too few for a pass. Of 6 processes that grew the metal, it grew it in 3, but all of those are just old cases with one more dose. In 6 that grew an oxide or a nitride, it grew no metal, but nothing else either. For 7 precursors, its temperatures of decomposition were a mean 219 K from the published ones (42% of the absolute temperature; +162 K with its sign), or 120 K (23%; +40 K) if their carbon can become graphite, against 85 K for guessing their median. Many of the published ones are only upper bounds, and one is disputed. On the old cases, which are no test of the changes, it grew the metal in 19 of the 24 that did (RPBE in 4, and rev-vdW-DF2 in 2 if every adsorbate crowds every other), and wrongly in 3 of the 11 that didn't. It was off by 78 K (16%; +58 K) in 18 lowest reported temperatures of growth, against 47 K for guessing, and by 267 K (50%; +255 K) in 8 of decomposition, or 126 K (24%; +37 K) with graphite, against 86 K. Temperatures outside 50 to 650 °C count as those ends, and without graphite 9 of the 15 precursors didn't decompose below 650 °C. Most of the processes that grew the metal burn the ligands of Ru, Rh or Ir, and none confirms the model's growth from a chloride, or of a silicide or an aluminide.", "Against the tabulated enthalpies of 26 whole reactions of 12 precursors (halides, carbonyls and RuO₄), for each molecule of precursor, the mean absolute error was 1.57 eV (47% of the mean size) in rev-vdW-DF2, 1.59 (47%) in r²SCAN+rVV10, 1.94 (57%) in optB88-vdW and 1.76 (52%) in RPBE. Every one was too far uphill in every method, so the methods' spread doesn't show this error. VASP repeated three of them in all but RPBE, and was a further 0.05 to 0.36 eV uphill (2% to 13% of the error). In rev-vdW-DF2, 93 differences between them of over 0.3 eV (5.1 on average) were 15% off, and 95% had the right sign. So rev-vdW-DF2 missed our pass mark (0.5 eV and 15%). For 3 that burn two precursors' ligands, the mean absolute error was 5.53 eV (8.9% of the mean size) in rev-vdW-DF2, 4.46 (7.1%) in r²SCAN+rVV10, 5.67 (9.1%) in optB88-vdW and 4.88 (7.8%) in RPBE. So rev-vdW-DF2 missed our pass mark (the same).", "Against 15 barriers of small molecules on Ru, Rh, Ir and NiAl, derived from measurements (three are those of functionals that match molecular beams, one of them RPBE), the mean absolute error was 0.41 eV (46% of the mean size) in rev-vdW-DF2, 0.50 (55%) in r²SCAN+rVV10, 0.35 (39%) in optB88-vdW and 0.16 (18%) in RPBE. On average rev-vdW-DF2 put the 7 from the gas 0.56 eV (77%) too low, the 5 splittings on the surface 0.29 eV (31%) too low and the 3 recombinations 0.28 eV (22%) too high. In rev-vdW-DF2, 29 differences between them of over 0.2 eV (0.87 on average) were 58% off, and 86% had the right sign. So rev-vdW-DF2 missed our pass mark (0.2 eV and 25%, with differences under 50% off and 85% right in sign). RPBE met it. Trends between faces are barely tested. No measured case had a halogen, a precursor or a large ligand, or was on Mo or a silicide.", "Against 9 binding energies of H, O and small molecules on Ru, Rh and Ir, derived from measurements, the mean absolute error was 0.33 eV (29% of the mean size) in rev-vdW-DF2, 0.49 (43%) in r²SCAN+rVV10, 0.33 (29%) in optB88-vdW and 0.29 (25%) in RPBE. In rev-vdW-DF2, all of them were too strong. RPBE's error is mostly that of NH₃ and two alkanes, which it binds too weakly or not at all. In rev-vdW-DF2, 7 differences between them of over 0.2 eV (0.61 on average) were 25% off, and 100% had the right sign. So rev-vdW-DF2 missed our pass mark (0.2 eV and 25%, with differences under 50% off and 85% right in sign). Trends between faces are barely tested. No measured case had a halogen, a precursor or a large ligand, or was on Mo or a compound."], "this_network": {"fragments": 69, "steps": {"with a saddle": 104, "with no saddle on their lowest proposed path": 1}, "layers": 16}, "how_steps_are_given": "Each functional's list is the reaction energy and the barrier (electronic, in eV), and log10 of the rate constant per second at 200, 300 and 400 °C. All are for the bare face, and count from reactants that lie apart, so crowding changes them. A rate is the constant times each reactant's coverage, and a landing's is for one site at its dose's pressure. The bonds and the prefactor are rev-vdW-DF2's, and the prefactor goes with the electronic barrier at 300 °C. The lists of fastest steps rank only scissions, chosen transfers and desorption, and not additions or most other reverse steps, which may be faster.", "cycle": {"simulation": "rev-vdW-DF2's at 150 °C", "outcome": "unlimited growth, off the film's composition, with solid C favoured", "its last cycle's balance for each Ni atom, to two figures, without traces but with side reactions, which an endless supply of gas can make huge": "Ni(Me-amd)2(g) → 0.98 Ni(s) + 2 CH3NC(CH3)NCH2(g) + H2(g)", "doubt": "For its gases to leave at 150 °C, the model's crowding has to weaken their binding: CH3NC(CH3)NCH2's by at least 1.4 eV. On a real face they may stay, or react in another way.", "route": "One closed route along that cycle's net flows, for one unit of Ni. Others run beside it, so its net reaction needn't be the balance. On balance this route takes up no SiH3CH3.", "net": {"reaction": "Ni(Me-amd)2(g) → Ni(s) + 2 CH3NC(CH3)NCH2(g) + H2(g)", "electronic energy, and free energy at 200, 300 and 400 °C with each gas at 1 bar, in eV": {"rev-vdW-DF2": [1.84, 0.12, -0.17, -0.46], "r²SCAN+rVV10": [2.14, 0.43, 0.13, -0.16], "optB88-vdW": [1.84, 0.13, -0.17, -0.46], "RPBE": [1.48, -0.24, -0.53, -0.83]}, "agreement": "The functionals disagree on the sign at 300 °C, where they differ by up to 0.66 eV, or 264% of its mean size.", "by_other_methods": {"about": "Enthalpy at 298 K, partly from measurement. The gases and the solid's free atoms are in each method, in Gaussians, with rev-vdW-DF2's vibrations. The atoms condense by their elements' measured enthalpies of sublimation (CRC Handbook, 2000), and a compound forms from its elements in rev-vdW-DF2. It has no spin–orbit coupling, whose lowering of a heavy atom would put deposition further downhill. No rate or simulation uses it. Against the tabulated enthalpies of 12 reductions of gaseous halides and oxides by H₂, the mean absolute error was 0.46 eV (20% of the mean size) in ωB97M-V, 0.55 (23%) in ωB97M(2) and 0.35 (15%) in CCSD(T). So ωB97M-V missed our pass mark (0.5 eV and 15%). On the 26 reactions by which the slabs' methods were checked, the mean absolute error was 0.72 eV (21% of the mean size) in ωB97M-V, 0.85 (25%) in ωB97M(2) and 0.32 (9.4%) in CCSD(T). On the 3 that burn ligands, the mean absolute error was 1.68 eV (2.7% of the mean size) in ωB97M-V, 1.68 (2.7%) in ωB97M(2) and 0.32 (2.1%) in CCSD(T) (on the 1 that gave a value). No scored case had Rh or Ir. The double hybrid ωB97M(2) can break down on Ni and Co complexes: it gives 4.0 eV for Ni(CO)4 → Ni + 4 CO, over twice CCSD(T)'s 1.9. No scored case had Co.", "enthalpy_at_25_°C_eV": {"CCSD(T)": 1.85, "ωB97M-V": 1.36, "ωB97M(2)": 2.3}}}, "doses": [{"dose": "Ni(Me-amd)2", "sum": "Ni(Me-amd)2(g) → Ni(s) + 2 CH3NC(CH3)NCH2(g) + H2(g)", "steps": [{"step": "Ni(Me-amd)2(g) → Ni(Me-amd)2*", "rev-vdW-DF2": [-4.87, 0.0, 3.7, 3.7, 3.7], "r²SCAN+rVV10": [-5.34, 0.0, 3.7, 3.7, 3.7], "optB88-vdW": [-4.96, 0.0, 3.7, 3.7, 3.7], "RPBE": [-2.36, 0.0, 3.7, 3.7, 3.7]}, {"step": "Ni(Me-amd)2* → Ni(Me-amd)* + Me-amd*", "rev-vdW-DF2": [-1.25, 0.2, 10.7, 11.1, 11.3], "r²SCAN+rVV10": [-1.33, 0.25, 10.2, 10.7, 11.0], "optB88-vdW": [-1.16, 0.21, 10.6, 11.0, 11.3], "RPBE": [-1.64, 0.15, 11.2, 11.5, 11.7], "bonds_at_the_saddle": "Ni–N 2.19 Å", "log10_prefactor": 12.9}, {"step": "Ni(Me-amd)* → Ni(CH3NC(CH3)NCH2)* + H*", "times": "2", "rev-vdW-DF2": [-0.38, 1.35, 0.0, 2.3, 3.9], "r²SCAN+rVV10": [-0.54, 0.5, 2.7, 4.2], "optB88-vdW": [-0.41, 1.43, -0.8, 1.6, 3.3], "RPBE": [-0.27, 1.48, -1.4, 1.1, 2.9], "bonds_at_the_saddle": "C–H 1.69 Å", "log10_prefactor": 14.1}, {"step": "Ni(CH3NC(CH3)NCH2)* → Ni* + CH3NC(CH3)NCH2*", "times": "2", "rev-vdW-DF2": [0.2, 0.81, 3.2, 4.7, 5.7], "r²SCAN+rVV10": [0.24, 0.83, 3.0, 4.6, 5.6], "optB88-vdW": [0.23, 0.88, 2.5, 4.1, 5.3], "RPBE": [0.39, 1.14, -0.3, 1.8, 3.3], "bonds_at_the_saddle": "Ni–N 3.02 Å", "log10_prefactor": 11.8}, {"step": "Ni* + Me-amd* → Ni(Me-amd)*", "rev-vdW-DF2": [0.07, 0.7, 5.7, 7.0, 7.9], "r²SCAN+rVV10": [0.13, 0.78, 4.8, 6.2, 7.2], "optB88-vdW": [0.06, 0.68, 5.9, 7.1, 8.0], "RPBE": [-0.15, 0.57, 7.1, 8.1, 8.8], "bonds_at_the_saddle": "Ni–N 2.04 Å", "log10_prefactor": 13.1}, {"step": "CH3NC(CH3)NCH2* → CH3NC(CH3)NCH2(g)", "times": "2", "rev-vdW-DF2": [3.27, 3.27, -13.8, -8.0, -3.9], "r²SCAN+rVV10": [3.65, 3.65, -17.9, -11.3, -6.7], "optB88-vdW": [3.28, 3.28, -14.0, -8.1, -4.0], "RPBE": [1.87, 1.87, 1.1, 4.3, 6.6], "log10_prefactor": 20.7}, {"step": "2 H* → H2*", "rev-vdW-DF2": [1.15, 1.33, -0.4, 2.0, 3.7], "r²SCAN+rVV10": [1.43, 1.52, -2.3, 0.4, 2.3], "optB88-vdW": [1.15, 1.39, -1.0, 1.5, 3.2], "RPBE": [1.08, 1.35, -0.6, 1.8, 3.5], "bonds_at_the_saddle": "H–H 0.88 Å", "log10_prefactor": 13.7}, {"step": "H2* → H2(g)", "rev-vdW-DF2": [0.07, 0.07, 10.9, 10.9, 10.8], "r²SCAN+rVV10": [0.06, 0.06, 11.0, 11.0, 10.9], "optB88-vdW": [0.08, 0.08, 10.7, 10.7, 10.7], "RPBE": [-0.02, 0.0, 11.8, 11.6, 11.4], "log10_prefactor": 11.5}, {"step": "Ni* → Ni(s)", "reaction_energy_eV": {"rev-vdW-DF2": 0.51, "r²SCAN+rVV10": 0.51, "optB88-vdW": 0.49, "RPBE": 0.59}}]}]}, "competing_reactions": {"fastest_steps_of_each_reactant_and_ligand": {"Ni(Me-amd)2*": [{"step": "Ni(Me-amd)2* → Ni(Me-amd)* + Me-amd*", "values": "as above"}, {"step": "Ni(Me-amd)2* → Ni(CH3NC(CH3)NCH2)(Me-amd)* + H*", "rev-vdW-DF2": [-1.02, 1.41, -1.2, 1.2, 2.8], "r²SCAN+rVV10": [-1.19, 1.48, -2.0, 0.5, 2.3], "optB88-vdW": [-1.0, 1.42, -1.4, 1.0, 2.7], "RPBE": [-1.09, 1.4, -1.2, 1.2, 2.9], "bonds_at_the_saddle": "C–H 1.92 Å", "log10_prefactor": 13.5}, {"step": "Ni(Me-amd)2* + H* → Ni(Me-amd)* + HMe-amd*", "rev-vdW-DF2": [-0.93, 1.67, -3.2, -0.1, 2.0], "r²SCAN+rVV10": [-0.96, 1.92, -5.8, -2.3, 0.1], "optB88-vdW": [-0.79, 1.73, -3.8, -0.6, 1.6], "RPBE": [-1.16, 1.53, -1.6, 1.1, 3.1], "bonds_at_the_saddle": "Ni–N 3.06 Å, N–H 1.31 Å", "log10_prefactor": 14.6}, {"step": "Ni(Me-amd)2* → Ni(Me-amd)2(g)", "rev-vdW-DF2": [4.87, 4.87, -28.4, -19.6, -13.4], "r²SCAN+rVV10": [5.34, 5.34, -33.3, -23.7, -16.9], "optB88-vdW": [4.96, 4.96, -29.3, -20.4, -14.1], "RPBE": [2.36, 2.36, -1.6, 2.5, 5.4], "log10_prefactor": 23.3}], "SiH3CH3*": [{"step": "SiH3CH3* → SiH3CH3(g)", "rev-vdW-DF2": [0.38, 0.38, 11.1, 11.7, 12.0], "r²SCAN+rVV10": [0.42, 0.42, 10.7, 11.3, 11.7], "optB88-vdW": [0.42, 0.42, 10.7, 11.3, 11.8], "RPBE": [-0.15, 0.0, 13.0, 13.1, 13.1], "log10_prefactor": 15.0}, {"step": "SiH3CH3* → SiH2CH3* + H*", "rev-vdW-DF2": [-1.2, 0.18, 9.9, 10.2, 10.4], "r²SCAN+rVV10": [-1.39, 0.12, 10.5, 10.7, 10.9], "optB88-vdW": [-1.19, 0.28, 8.8, 9.3, 9.6], "RPBE": [-1.16, 0.33, 8.3, 8.9, 9.3], "bonds_at_the_saddle": "Si–H 1.78 Å", "log10_prefactor": 11.8}, {"step": "SiH3CH3* → SiH3* + CH3*", "rev-vdW-DF2": [-1.2, -2.2, 0.2, 1.9], "r²SCAN+rVV10": [-1.39, 1.28, -1.9, 0.5, 2.1], "optB88-vdW": [-1.2, 1.41, -3.3, -0.7, 1.1], "RPBE": [-1.14, 1.51, -4.4, -1.6, 0.3], "bonds_at_the_saddle": "C–Si 2.21 Å", "log10_prefactor": 11.7}], "Me-amd*": [{"step": "Me-amd* → CH3CNCH3* + CH3N*", "rev-vdW-DF2": [-0.45, 0.5, 8.3, 9.1, 9.7], "r²SCAN+rVV10": [-0.49, 0.49, 8.4, 9.2, 9.8], "optB88-vdW": [-0.49, 0.48, 8.6, 9.4, 9.9], "RPBE": [-0.49, 0.65, 6.8, 7.8, 8.6], "bonds_at_the_saddle": "N–C 1.89 Å", "log10_prefactor": 13.6}, {"step": "Me-amd* → CH3NC(CH3)NCH2* + H*", "rev-vdW-DF2": [-0.11, 1.38, 0.0, 2.3, 3.9], "r²SCAN+rVV10": [-0.18, 1.45, -0.8, 1.6, 3.3], "optB88-vdW": [-0.12, 1.37, 0.1, 2.3, 3.9], "RPBE": [-0.03, 1.58, -2.1, 0.5, 2.3], "bonds_at_the_saddle": "C–H 2.92 Å", "log10_prefactor": 14.4}]}, "the_precursor_alone": {"about": "One dose and purge of the precursor on the clean face at 400 °C, in rev-vdW-DF2's simulation.", "gases_given_off_less_taken_up_per_nm2": {"CH3NC(CH3)NCH2(g)": 18000, "Ni(Me-amd)2(g)": -9600, "H2(g)": 9500, "CH3CHNCH3(g)": 620, "HCN(g)": 590, "HMe-amd(g)": 72, "CH2NH(g)": 22}, "left_on_each_nm2": {"Ni*": 7.8, "N*": 3.9, "Ni(CH3NC(CH3)NCH2)*": 0.97, "CCN*": 0.4}, "one_of_its_routes": "Ni(Me-amd)2(g) → Ni(s) + 2 CH3NC(CH3)NCH2(g) + H2(g)", "steps": [{"step": "Ni(Me-amd)2(g) → Ni(Me-amd)2*", "values": "as above"}, {"step": "Ni(Me-amd)2* → Ni(Me-amd)* + Me-amd*", "values": "as above"}, {"step": "Ni(Me-amd)* → Ni(CH3NC(CH3)NCH2)* + H*", "times": "2", "values": "as above"}, {"step": "Ni(CH3NC(CH3)NCH2)* → Ni* + CH3NC(CH3)NCH2*", "times": "2", "values": "as above"}, {"step": "Ni* + Me-amd* → Ni(Me-amd)*", "values": "as above"}, {"step": "CH3NC(CH3)NCH2* → CH3NC(CH3)NCH2(g)", "times": "2", "values": "as above"}, {"step": "2 H* → H2*", "values": "as above"}, {"step": "H2* → H2(g)", "values": "as above"}, {"step": "Ni* → Ni(s)", "values": "as above"}]}, "by_thermodynamics": {"about": "Each reactant's most favourable overall reaction by itself or with the film, whatever its rate, among the calculated solids and this network's gases, by rev-vdW-DF2's free energy at 300 °C.", "Ni(Me-amd)2": {"reaction": "23 NiSi(s) + Ni(Me-amd)2(g) → 12 Ni2Si(s) + Si3N4(s) + 8 SiC(s) + 9 H2(g)", "electronic energy, and free energy at 200, 300 and 400 °C with each gas at 1 bar, in eV": {"rev-vdW-DF2": [-8.22, -13.68, -14.43, -15.18], "r²SCAN+rVV10": [-9.9, -15.35, -16.11, -16.86], "optB88-vdW": [-9.29, -14.75, -15.51, -16.26], "RPBE": [-4.71, -10.17, -10.93, -11.68]}, "agreement": "The functionals agree on the sign at 300 °C, where they differ by up to 5.18 eV, or 36% of its mean size."}, "SiH3CH3": {"reaction": "SiH3CH3(g) → SiC(s) + 3 H2(g)", "electronic energy, and free energy at 200, 300 and 400 °C with each gas at 1 bar, in eV": {"rev-vdW-DF2": [-0.01, -1.2, -1.38, -1.57], "r²SCAN+rVV10": [0.08, -1.11, -1.29, -1.48], "optB88-vdW": [0.03, -1.17, -1.35, -1.53], "RPBE": [0.6, -0.59, -0.77, -0.96]}, "agreement": "The functionals agree on the sign at 300 °C, where they differ by up to 0.61 eV, or 51% of its mean size."}}, "decomposition_in_the_gas": {"method": "Single points in Gaussian bases in our DFT code, on PBE0-D3(BJ) structures, for the single steps that a search with the learned potential OrbMol-v2 found likeliest. Saddles have transition-state theory's rates, and bonds that break without one a ceiling, from rejoining at every collision. The rates are for 10 Pa of the vapour in 100 Pa of N2, and are forward ones alone, so less is lost where the products rejoin. Surfaces, chains and routes of several steps aren't counted, and can be far faster. Against 5 measured rates of silanes' and aluminium alkyls' eliminations at high pressure, the rates were off by a mean factor of 18.1 in ωB97M-V, 19.8 in PBE0-D3(BJ) and 86.0 in r²SCAN-D4. As free-energy barriers, in ωB97M-V, 8 differences between them of over 0.2 eV (0.68 on average) were 29% off, and 100% had the right sign. So ωB97M-V missed our pass mark (tenfold, with differences under 50% off and 85% right in sign). No transition metal's rate was checked, nor the slowing at low pressure. These rates aren't in the simulation.", "Ni(Me-amd)2": {"fastest_at_400_°C": "Ni(Me-amd)2 → NiH(Me-amd) + CH3NC(CH3)NCH2", "doubts": ["Some of these results are doubtful; see the notes after them."], "log10 of a ceiling on the calculated channels' forward rate per second at 200, 300 and 400 °C": {"ωB97M-V": [-7.4, -2.3, 1.3], "PBE0-D3(BJ)": [-8.8, -3.4, 0.4], "r²SCAN-D4": [-7.5, -3.5, -0.3], "ωB97M(2)": [-10.5, -4.7, -1.8], "CCSD(T)": [-9.3, -5.1, -1.8]}, "notes_on_the_results": {"doubts": ["The fastest channel, Ni(Me-amd)2 → NiH(Me-amd) + CH3NC(CH3)NCH2, needs a change of spin, so its real rate may be lower by many powers of ten.", "ωB97M-V's energy of Ni(Me-amd)2 → NiH(Me-amd) + CH3NC(CH3)NCH2 is 43 kJ/mol below CCSD(T)'s 326 (both electronic), so the main value is unsure.", "The energy of Ni(Me-amd)2 → NiH(Me-amd) + CH3NC(CH3)NCH2 by ωB97M(2) lies 43 kJ/mol outside the other functionals' 283 to 305 (all electronic). Either side may be wrong."]}}, "SiH3CH3": {"fastest_at_400_°C": "SiH3CH3 → SiHCH3 + H2", "doubts": ["This molecule is one of the check's. At 915 °C and high pressure, ωB97M-V's rate for single molecules is 1.8 times too slow."], "log10 of the calculated channels' forward rate per second at 200, 300 and 400 °C": {"ωB97M-V": [-14.1, -9.2, -5.7], "PBE0-D3(BJ)": [-12.9, -8.2, -4.9], "r²SCAN-D4": [-12.6, -7.9, -4.7], "ωB97M(2)": [-15.1, -10.0, -6.4], "CCSD(T)": [-14.6, -9.5, -6.0]}}}}, "simulated_growth": {"about": "Simulated every 25 °C. Growth is the metal's atoms a nm² in the last cycle, and counts from 0.15. It's unlimited, as in chemical vapour deposition, if it's over 30 or if a dose of the precursor by itself still deposits over a quarter as much after 200 to 1,900 s of it, on the shared steps, which lack any traps or routes that this cycle's add. That deposit may then still be changing, by tenfold or more. What one reactant deposits otherwise is named at about that share, and etching is a net loss of the metal. Such rates assume an endless supply of gas. Self-limited growth needn't be saturated, since the cycle may clear the residues that stop a reactant by itself. A window is where growth is self-limited, the metal's share of the deposit is within 9 at.% of the film's, the precursor doesn't go on depositing with its residues, and no foreign solid is named. One is named only if it's favoured at the end of every dose (in unlimited growth, of the precursor's), among the elements and the incomplete set of compounds, nearly all binary, that were calculated. The face also has to hold over one atom a nm² of each of its foreign elements, even if only in whole ligands, so a solid may be favoured within a window too. Of several, the one that gains most for each of its atoms is named, though another may be more stable. All four functionals put every checked deposition from a halide, a carbonyl or RuO4 too far uphill, by about half of its enthalpy's mean size, so a lack of growth, or etching, may be false even where they agree.", "doubt": "Any metal from the precursor by itself grows at this compound face's rates, though it would soon cover the face, so such growth may be false. As the precursor lands, a ligand already lets go of much of its hold on the metal, so its binding includes that, and its first barriers aren't those of the whole molecule. Whether a search finds such a form is partly chance, and can make similar precursors' binding differ by over 2 eV. The precursor's carbon has no sink in the model's main runs, so any that stays shuts the face, and limits the growth by assumption. A lack of deposition by the precursor alone, or a window's upper end, is therefore no sign that it's stable. In the other limit, if its carbon can also become graphite with no barrier, which may be too easy, the precursor alone first goes on depositing at 150 °C in rev-vdW-DF2. Only bare C atoms and chains become graphite, so any other fragments can jam the face, and delay that by over 100 K. ", "rev-vdW-DF2": {"outcomes": {"50 to 125 °C": "no growth of NiSi, with solid C favoured", "150 to 350 °C": "unlimited growth, off the film's composition, with solid C favoured", "375 °C": "no growth of NiSi, with solid C favoured", "400 °C": "no growth of NiSi, with solid C favoured; the precursor by itself deposits more if its residues can form Ni3C (which is unstable to its elements at 300 °C, and so stands for an impure film)", "425 to 450 °C": "unlimited growth, off the film's composition, with solid C favoured", "475 °C": "unlimited growth, off the film's composition, with solid C favoured; the precursor by itself deposits more if its residues can form Ni3C (which is unstable to its elements at 300 °C, and so stands for an impure film)", "500 °C": "unlimited growth, off the film's composition, with solid C favoured; a dose converts or removes nearly all of the main solid within reach, so the amounts may depend on that assumed depth; the precursor by itself deposits more if its residues can form Ni3C (which is unstable to its elements at 300 °C, and so stands for an impure film)", "525 °C": "unlimited growth, off the film's composition, with solid C favoured; the precursor by itself deposits more if its residues can form Ni3C (which is unstable to its elements at 300 °C, and so stands for an impure film)", "550 °C": "unlimited growth, off the film's composition, with solid C favoured; a dose converts or removes nearly all of the main solid within reach, so the amounts may depend on that assumed depth; the precursor by itself deposits more if its residues can form Ni3C (which is unstable to its elements at 300 °C, and so stands for an impure film)", "575 °C": "unlimited growth, with solid C favoured; a dose converts or removes nearly all of the main solid within reach, so the amounts may depend on that assumed depth; the precursor by itself deposits more if its residues can form Ni3C (which is unstable to its elements at 300 °C, and so stands for an impure film)", "600 to 625 °C": "unlimited growth, off the film's composition, with solid C favoured; a dose converts or removes nearly all of the main solid within reach, so the amounts may depend on that assumed depth; the precursor by itself deposits more if its residues can form Ni3C (which is unstable to its elements at 300 °C, and so stands for an impure film)", "650 °C": "unlimited growth, off the film's composition, with solid C favoured; the precursor by itself deposits more if its residues can form Ni3C (which is unstable to its elements at 300 °C, and so stands for an impure film)"}, "°C": [100, 150, 200, 250, 300, 350, 400], "Ni in a cycle": [0, 0.76, 4.0, 55, 20, 0.16, 0.012], "Si in a cycle": [0, 0, 0, 0.061, 0.42, 0.1, 0.023], "Ni from the precursor alone, with no sink for its carbon": [0, 0.31, 4.5, 52, 360, 820, 15], "the same if its residues can form solids": [0, 0.31, 4.5, 51, 350, 790, 50], "Ni from the precursor alone, if its residues can form solids, and its carbon graphite, with no barrier": [0, 0.31, 4.5, 51, 410, 2300, 8700], "still_changing_in_the_last_cycle": "125 and 275 to 375 °C", "earlier_cycles_that_did_grow_where_the_last_doesn't,_if_ten_or_more": {"375 °C": 35, "400 °C": 19}, "C left in broken ligands by its first dose": [18, 17, 8.3, 21, 11, 8.9, 4.7], "at_125_°C_where_the_cycles_give_no_growth": {"left_on_each_nm2": {"Ni*": 7.8, "SiN(C(CH3)(NCH3))(CH3)*": 2.8, "H*": 2.6, "Ni(Me-amd)*": 2.6}, "most_limiting_step": "Ni(Me-amd)* → Ni(CH3NC(CH3)NCH2)* + H*, in the dose and purge of SiH3CH3. Its barrier on the bare face is 1.35 eV. Made ten times faster both ways, it raises the growth a few cycles later from 0.12 to 0.87, the most of 8 tried that pile up no residue. Over the last 20 of 200 more cycles the mean growth is 0.92 with that haste, and 0.13 without."}}, "r²SCAN+rVV10": {"outcomes": {"50 to 75 °C": "no growth of NiSi, with solid Si3N4 favoured", "100 to 125 °C": "no growth of NiSi, with solid C favoured", "150 to 375 °C": "unlimited growth, off the film's composition, with solid C favoured", "400 °C": "no growth of NiSi, with solid C favoured; the precursor by itself deposits more if its residues can form Ni3C (which is unstable to its elements at 300 °C, and so stands for an impure film)", "425 to 525 °C": "no growth of NiSi, with solid C favoured", "550 to 600 °C": "no growth of NiSi, with solid C favoured; the precursor by itself deposits more if its residues can form Ni3C (which is unstable to its elements at 300 °C, and so stands for an impure film)", "625 to 650 °C": "unlimited growth, off the film's composition, with solid C favoured; the precursor by itself deposits more if its residues can form Ni3C (which is unstable to its elements at 300 °C, and so stands for an impure film)"}, "°C": [100, 150, 200, 250, 300, 350, 400], "Ni in a cycle": [0, 0.75, 6.7, 80, 190, 3.3, 0], "Si in a cycle": [0, 0, 0.017, 0.097, 1.2, 0.16, 0.0052], "Ni from the precursor alone, with no sink for its carbon": [0, 0.82, 8.7, 62, 400, 130, 1.5], "the same if its residues can form solids": [0, 0.82, 8.7, 62, 400, 100, 4.7], "Ni from the precursor alone, if its residues can form solids, and its carbon graphite, with no barrier": [0, 0.82, 8.7, 63, 440, 1200, 3000], "still_changing_in_the_last_cycle": "150 and 300 to 400 °C", "earlier_cycles_that_did_grow_where_the_last_doesn't,_if_ten_or_more": {"400 °C": 29}, "C left in broken ligands by its first dose": [19, 18, 19, 19, 18, 11, 7.9], "at_125_°C_where_the_cycles_give_no_growth": {"left_on_each_nm2": {"Ni*": 7.8, "CH2N*": 6.5, "SiN(C(CH3)(NCH3))(CH3)*": 2.8, "H*": 2.7}, "most_limiting_step": "Ni(Me-amd)* → Ni(CH3NC(CH3)NCH2)* + H*, in the dose and purge of SiH3CH3. Made ten times faster both ways, it raises the growth a few cycles later from 0.091 to 0.44, the most of 6 tried that pile up no residue. Over the last 20 of 200 more cycles the mean growth is 1.7 with that haste, and 0.13 without."}}, "optB88-vdW": {"outcomes": {"50 to 150 °C": "no growth of NiSi, with solid C favoured", "175 °C": "unlimited growth, off the film's composition, with solid C favoured", "200 to 225 °C": "unlimited growth, off the film's composition, with solid C favoured; the precursor by itself deposits more if its residues can form Ni3C (which is unstable to its elements at 300 °C, and so stands for an impure film)", "250 °C": "unlimited growth, off the film's composition, with solid C favoured", "275 °C": "no growth of NiSi, with solid C favoured; the precursor by itself deposits more if its residues can form Ni3C (which is unstable to its elements at 300 °C, and so stands for an impure film)", "300 to 350 °C": "no growth of NiSi, with solid C favoured", "375 °C": "unlimited growth, off the film's composition, with solid C favoured", "400 to 425 °C": "unlimited growth, off the film's composition, with solid C favoured; the precursor by itself deposits more if its residues can form Ni3C (which is unstable to its elements at 300 °C, and so stands for an impure film)", "450 °C": "unlimited growth, off the film's composition, with solid C favoured; a dose converts or removes nearly all of the main solid within reach, so the amounts may depend on that assumed depth; the precursor by itself deposits more if its residues can form Ni3C (which is unstable to its elements at 300 °C, and so stands for an impure film)", "475 to 600 °C": "unlimited growth, with solid C favoured; a dose converts or removes nearly all of the main solid within reach, so the amounts may depend on that assumed depth; the precursor by itself deposits more if its residues can form Ni3C (which is unstable to its elements at 300 °C, and so stands for an impure film)", "625 to 650 °C": "unlimited growth, off the film's composition, with solid C favoured; a dose converts or removes nearly all of the main solid within reach, so the amounts may depend on that assumed depth; the precursor by itself deposits more if its residues can form Ni3C (which is unstable to its elements at 300 °C, and so stands for an impure film)"}, "°C": [100, 150, 200, 250, 300, 350, 400], "Ni in a cycle": [0, 0.14, 0.64, 0.19, 0.072, 0.02, 710], "Si in a cycle": [0, 0, 0.044, 0.021, 0, 0.022, 79], "Ni from the precursor alone, with no sink for its carbon": [0, 0.058, 0.71, 2.7, 1.7, 14, 150], "the same if its residues can form solids": [0, 0.058, 1.2, 2.4, 1.7, 13, 480], "Ni from the precursor alone, if its residues can form solids, and its carbon graphite, with no barrier": [0, 0.058, 1.2, 3.7, 45, 370, 1800], "still_changing_in_the_last_cycle": "200 to 275 °C", "earlier_cycles_that_did_grow_where_the_last_doesn't,_if_ten_or_more": {"275 °C": 57, "300 °C": 34, "325 °C": 22, "350 °C": 12}, "C left in broken ligands by its first dose": [18, 18, 12, 5.7, 3.7, 2.3, 0.9], "at_150_°C_where_the_cycles_give_no_growth": {"left_on_each_nm2": {"Ni*": 6.9, "SiN(C(CH3)(NCH3))(CH3)*": 2.7, "H*": 2.6, "Ni(Me-amd)*": 1.7}, "most_limiting_step": "Ni(Me-amd)* → Ni(CH3NC(CH3)NCH2)* + H*, in the dose and purge of SiH3CH3. Its barrier on the bare face is 1.43 eV. Made ten times faster both ways, it raises the growth a few cycles later from 0.13 to 0.6, the most of 12 tried that pile up no residue. Over the last 20 of 200 more cycles the mean growth is 0.48 with that haste, and 0.12 without."}}, "RPBE": {"outcomes": {"50 to 75 °C": "no growth of NiSi, with solid Si3N4 favoured", "100 °C": "no growth of NiSi, with solid C favoured", "125 °C": "no growth of NiSi, with solid Si3N4 favoured", "150 to 200 °C": "no growth of NiSi, with solid C favoured", "225 to 650 °C": "unlimited growth, off the film's composition, with solid C favoured"}, "°C": [100, 150, 200, 250, 300, 350, 400], "Ni in a cycle": [0, 0, 0.044, 0.49, 5.4, 87, 980], "Si in a cycle": [0, 0, 0, 0.15, 0.56, 1.4, 2.9], "Ni from the precursor alone, with no sink for its carbon": [0.015, 0.015, 0.037, 0.45, 5.4, 87, 980], "Ni from the precursor alone, if its residues can form solids, and its carbon graphite, with no barrier": [0.015, 0.015, 0.037, 0.44, 5.4, 87, 980], "still_changing_in_the_last_cycle": "100 and 175 °C", "earlier_cycles_that_did_grow_where_the_last_doesn't,_if_ten_or_more": {"150 °C": 16}, "C left in broken ligands by its first dose": [13, 7.0, 0.88, 1.7, 11, 7.1, 1.9], "at_200_°C_where_the_cycles_give_no_growth": {"left_on_each_nm2": {"Ni*": 7.8, "Ni(CH3NC(CH3)NCH2)*": 2.7, "SiCH3*": 2.5, "H*": 0.43}, "most_limiting_step": "Ni(CH3NC(CH3)NCH2)* → Ni* + CH3NC(CH3)NCH2*, in the dose and purge of Ni(Me-amd)2. Its barrier on the bare face is 1.14 eV. Made ten times faster both ways, it raises the growth a few cycles later from 0.044 to 0.08, the most of 9 tried that pile up no residue. Over the last 20 of 200 more cycles the mean growth is 0.08 with that haste, and 0.045 without. It makes a bare adatom, which real growth may not need."}}, "rev-vdW-DF2, if every adsorbate crowds every other": {"50 to 125 °C": "no growth of NiSi, with solid Si3N4 favoured", "150 °C": "no growth of NiSi, with solid C favoured", "175 °C": "no growth of NiSi, with solid Si3N4 favoured", "200 °C": "no growth of NiSi, with solid C favoured", "225 °C": "no growth of NiSi, with solid Si3N4 favoured", "250 to 275 °C": "unlimited growth, off the film's composition, with solid C favoured", "300 °C": "unlimited growth, with solid C favoured", "325 °C": "no growth of NiSi, with solid C favoured", "350 °C": "unlimited growth, with solid C favoured", "375 to 650 °C": "unlimited growth, off the film's composition, with solid C favoured"}}, "one_simulated_cycle": {"about": "Cycle 100 of rev-vdW-DF2's simulation at 150 °C, on each nm². Only the largest amounts are given.", "doses": [{"dose": "Ni(Me-amd)2", "gases_given_off_less_taken_up": {"CH3NC(CH3)NCH2(g)": 1.4, "Ni(Me-amd)2(g)": -0.76, "H2(g)": 0.29}, "left_after_its_purge": {"Ni*": 7.8, "H*": 2.6, "Ni(Me-amd)*": 2.5, "SiN(C(CH3)(NCH3))(CH3)*": 2.2, "SiCH3*": 1.3, "Ni(CH3NC(CH3)NCH2)*": 0.38}, "change_in_solids": {"Ni(s)": 0.69}}, {"dose": "SiH3CH3", "gases_given_off_less_taken_up": {"H2(g)": 0.48, "CH3NC(CH3)NCH2(g)": 0.071, "SiH3CH3(g)": -0.0091}, "left_after_its_purge": {"Ni*": 7.8, "H*": 2.6, "SiN(C(CH3)(NCH3))(CH3)*": 2.2, "Ni(Me-amd)*": 1.6, "SiCH3*": 1.3, "Ni(CH3NC(CH3)NCH2)*": 1.2}, "change_in_solids": {"Ni(s)": 0.06}}]}, "simulated_window_up_to_400_°C": {"rev-vdW-DF2": "none", "r²SCAN+rVV10": "none", "optB88-vdW": "none", "RPBE": "none", "agreement": "No functional has one.", "rev-vdW-DF2, if every adsorbate crowds every other": "none"}}